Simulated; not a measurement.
{"property": "capture of carriers at a defect's level", "host": "SiGe, ordered as zinc blende (the real alloy is random)", "formula": "SiGe", "space_group": "F-43m", "defect": "Ga on a site of Si next to a vacancy of Ge", "symbol": "Ga_Si–v_Ge", "level": "(+1/0)", "series": ["Capture at the levels of Ga_Si–v_Ge in SiGe, ordered as zinc blende (the real alloy is random)", "Capture at the (+1/0) level of Ga_Si in SiGe, ordered as zinc blende (the real alloy is random), alone and with a neighbouring defect", "Capture at the (+1/0) level of v_Ge in SiGe, ordered as zinc blende (the real alloy is random), alone and with a neighbouring defect"], "method": "Every value is calculated by DFT, and not measured, in our plane-wave PAW DFT code. Each is under its method's name: the screened hybrid HSE06; DD-r²SCAN, which is r²SCAN with a share of 1/ε∞ = 0.081 of unscreened exact exchange; the middle-range hybrid HISS; or plain r²SCAN, whose gap is too narrow. The cell has 216 sites, on r²SCAN's lattice, with a shifted 2×2×2 k-mesh and smooth cutoffs centred on 360 eV (HSE06 and HISS) and 390 eV (DD-r²SCAN and r²SCAN). The defect's runs and the band edges take large frozen cores for Ge. Each charge's start came from a search of many sites, shapes and spins in r²SCAN and HSE06, on an earlier build. HSE06 relaxed those starts. To find two states that a downhill path joins, one charge's structure is then given the other charge and relaxed. Each method relaxed both states at those spins, and followed each along the line through the minima, with closed shells kept unpolarised. Lower electronic states were searched for at both minima's structures, and not at the other points. The points take a looser SCF tolerance than the default, which moved a test's energy by under 0.2 meV. Where the carrier leaves its orbital on the defect, the difference of the two curves is extended as a straight line. Levels have Kumagai and Oba's correction (Phys. Rev. B 89, 195205), and count from that method's own band edges. Cross-sections follow Alkauskas, Yan and Van de Walle (Phys. Rev. B 90, 075202), on each method's anharmonic curves. All take HSE06's electron–phonon coupling with the bands within 26 meV of the edge, uncorrected for the cell's charge, and a point charge's Sommerfeld factor at HSE06's harmonic mean mass. That analysis is by our own code. There is no spin–orbit coupling, dispersion term, vibrational entropy or narrowing of the gap by vibrations.", "lab_check": {"result": "This kind missed most of the marks that were set before it was compared with measurements. Only its levels passed. The figures are HSE06's, mostly for Si, Ge and GaN, and no gate oxide or silicon nitride was checked.", "levels": "Passed in HSE06 and DD-r²SCAN, and missed in the other two. 55 of 57 were found, and missed by 0.13 eV on average (10% of the gap), and by up to 0.67. DD-r²SCAN's missed by 0.13, HISS's by 0.18 and r²SCAN's by 0.28. Differences within a host missed by 0.14 eV, which is 90% of their mean size, though those over 0.2 eV had the right sign in 93% of pairs. The only three in oxides (Ga₂O₃ and ZnO) were all about 0.4 eV too shallow (34 to 71% of their depth). HSE06's gaps of GaN and AlN are 8% too narrow, and the other hybrids' 5 to 16% too wide. Oxides' gaps may be further off.", "relaxation_energies": "Missed. 20 were too large by 0.17 eV on average (53% of the measured mean), as an offset and not a factor, and the other hybrids' were larger still. In GaN about 0.07 eV of that comes from how the measured ones are defined. Changes within a host were good to 28%, and those over 0.1 eV had the right sign in 96% of pairs. Ten phonon energies were 37% too low, largely as they leave out the ions beyond the cell.", "light": "Missed. All 16 energies were too low, by 0.45 eV on average (17%; DD-r²SCAN's missed by 12% and HISS's by 11%) and by up to 1.3 in ZnO, though changes over 0.2 eV within a host all had the right sign. Ten widths in GaN were within 11% on average, but their order was unreliable.", "cross_sections": "Missed badly. 30 of 44 got a value. The 16 that release under three times their relaxation energy were off by a median factor of 10, and by up to 10⁵. The other 14 were off by a median factor of about 6,000, and by up to 10¹⁰ or more, nearly all too low, as were all 7 at attractive centres.", "barriers": "Missed. The cross-sections' own had a value for only 11, which missed by 0.02 eV on average, or as much as their size. Of the 16 classical barriers on the curves, 8 were under 0.1 eV, and the rest were 0.12 to 2.3 eV. So a high barrier or a small cross-section here doesn't show that the real capture is slow."}, "known_error": "A random sample, of 69 levels of 25 defects, was repeated in HSE06 in a cell about twice as large, at one k-point. In gaps over 2 eV the levels moved by 0.3% of the gap on average, the relaxation energies by 1.5% of their mean and the barriers by 5% of theirs. In narrower gaps those were 1.3%, 7% and 27%, the last mostly in a few cases. Cross-sections typically moved under twofold, but at worst by over 10⁵ (in Ge). By the later, fuller set of those repeats, about one in nine distances between the minima, and one in seven Huang–Rhys factors, moved by 10% or more. Searching 26 crossings in all coordinates changed their barriers by about 20% of their mean, and lowered 5 by over 0.1 eV. In a small cell, VASP's HSE06 repeated 172 sums of the two relaxation energies to 0.3% of their mean in the wider gaps, and to 0.5% in the narrower. In one more it ended in another electronic state, and was 55% higher. A barrier that rests on an extended curve is rough. Searching 61 defects again, with three times the random moves, found a lower state at 7 of their 183 stable charges (4%).", "definitions": "Q is the mass-weighted distance along the straight line from the higher charge's minimum (x = 0) to the lower's (x = 1). A charge's relaxation energy is its energy at the other's structure above its own minimum. Its phonon energy is from the cell's curvature along Q about that minimum, and its Huang–Rhys factor counts the phonons in its relaxation. A barrier on the curves is the least classical energy at which the two states meet, with the carrier at its band's edge. Tunnelling or a crossing off the line can make a real activation energy far lower, and a repulsive centre's field adds to it. Marcus's is (released − λ)²/4λ, for the mean relaxation energy λ, where the two are within twofold. A capture is inverted if it releases more than the final charge's relaxation energy. Light's energies are vertical ones, between the level and that band's edge. They're given where they lie in the gap and both charges keep the carrier on the defect, and don't show that it glows. A width is at half height, for a Gaussian. It takes one vibration along the line for all those in the cell, and so is narrower than they would give wherever soft and stiff ones both take part. A cross-section is for direct capture by many phonons alone, into one final structure, and is the coefficient over √(3kT/m), with the density-of-states mass. It leaves out capture through excited or hydrogen-like states, other vibrations, Auger capture and light, so a real one can be far larger. The carrier is taken to be in its band, though many oxides trap holes by themselves. A host's atom between the sites, with an empty site beside it, has sometimes just swung aside by about 1 Å, with its bonds whole. A small v is a vacancy.", "notes_with_values_in_HSE06_unless_they_name_another_method": ["Some of these results are doubtful; see the notes after them."], "band_gap_eV": {"HSE06": 1.09, "DD-r²SCAN": 1.1, "HISS": 1.35, "r²SCAN": 0.77}, "level_above_valence_band_eV": {"HSE06": 0.07, "DD-r²SCAN": 0.06, "HISS": 0.18, "r²SCAN": -0.03}, "distance_between_the_minima_u½Å": {"HSE06": 3.87, "DD-r²SCAN": 3.24, "HISS": 3.91, "r²SCAN": 2.6}, "longest_move_of_an_atom_Å": {"HSE06": 0.31, "DD-r²SCAN": 0.26, "HISS": 0.33, "r²SCAN": 0.2}, "states": [{"charge": 1, "net_spin_μB": 0, "structure_in_HSE06": "One Ga lies on a 4-fold site of Si, with 3 Ge at 2.42 Å. A 4-fold site of Ge is empty, 2.57 Å from the Ga.", "relaxation_energy_eV": {"HSE06": 0.12, "DD-r²SCAN": 0.1, "HISS": 0.18, "r²SCAN": 0.07}, "phonon_energy_meV": {"HSE06": 10, "DD-r²SCAN": 11, "HISS": 12, "r²SCAN": 10}, "Huang_Rhys_factor": {"HSE06": 12.0, "DD-r²SCAN": 9.8, "HISS": 15.0, "r²SCAN": 6.5}}, {"charge": 0, "net_spin_μB": 1, "structure_in_HSE06": "One Ga lies on a 4-fold site of Si, with 3 Ge at 2.41 to 2.42 Å. A 4-fold site of Ge is empty, 2.62 Å from the Ga.", "relaxation_energy_eV": {"HSE06": 0.13, "DD-r²SCAN": 0.1}, "phonon_energy_meV": {"HSE06": 9, "DD-r²SCAN": 10, "HISS": 10, "r²SCAN": 9}, "Huang_Rhys_factor": {"HSE06": 15.0, "DD-r²SCAN": 11.0, "HISS": 6.5, "r²SCAN": 6.5}}], "electron_capture": {"reaction": "Ga_Si–v_Ge(+1) + e⁻ → Ga_Si–v_Ge(0)", "centre": "attractive", "energy_released_eV": {"HSE06": 1.03, "DD-r²SCAN": 1.03, "HISS": 1.17, "r²SCAN": 0.81}, "barrier_rests_on_an_extended_curve_in": "DD-r²SCAN, HISS and r²SCAN", "barrier_on_the_curves_eV": {"HSE06": "not found, as too few points count", "DD-r²SCAN": "over 2.5", "HISS": "over 2.5", "r²SCAN": "over 2.5"}, "Marcus's_barrier_eV": {"HSE06": 1.59, "DD-r²SCAN": 2.1, "r²SCAN": 2.18}, "emitted_light_eV": {"HSE06": 0.89, "DD-r²SCAN": 0.93, "HISS": 1.11, "r²SCAN": 0.75}, "its_width_at_0_K_eV": {"r²SCAN": 0.04}, "absorbed_light_that_frees_the_carrier_eV": {"HISS": 1.35}, "doubts_on_the_cross_section": "An attractive centre often captures much faster through its hydrogen-like states.", "direct_multiphonon_cross_section_at_300_K_cm²": {"DD-r²SCAN": "under 1e-24", "HISS": "under 1e-24", "r²SCAN": "under 1e-24"}, "in_HSE06": {"coupling_eV_per_u½Å": 0.0067, "coupling_taken_at": "Ga_Si–v_Ge(0)", "Sommerfeld_factor_at_300_K": 6.7}}, "hole_capture": {"reaction": "Ga_Si–v_Ge(0) + h⁺ → Ga_Si–v_Ge(+1)", "centre": "neutral", "energy_released_eV": {"HSE06": 0.07, "DD-r²SCAN": 0.06, "HISS": 0.18, "r²SCAN": -0.03}, "barrier_on_the_curves_eV": {"HSE06": 0.01, "DD-r²SCAN": 0.01, "HISS": 0.0, "r²SCAN": 0.04}, "Marcus's_barrier_eV": {"HSE06": 0.01, "DD-r²SCAN": 0.0, "r²SCAN": 0.04}, "absorbed_light_that_frees_the_carrier_eV": {"HSE06": 0.2, "DD-r²SCAN": 0.17, "HISS": 0.24}, "doubts_on_the_cross_section": "The coupling was taken at a minimum beyond the stretch over which the curves follow one orbital, so it may be another orbital's. The coupling is that of one of several orbitals of nearly the same energy, so the carrier's own may differ.", "direct_multiphonon_cross_section_at_300_K_cm²": {"HSE06": 2e-14, "DD-r²SCAN": 1.8e-14, "HISS": 4.6e-14}, "its_range_among_the_hybrids_in_decades": 0.4, "in_HSE06": {"coupling_eV_per_u½Å": 0.015, "coupling_taken_at": "Ga_Si–v_Ge(+1)", "Sommerfeld_factor_at_300_K": 1.0, "coefficient_at_300_K_cm³_per_s": 3.4e-07, "cross_section_cm²": {"150 K": 2.7e-14, "450 K": 1.5e-14}, "its_activation_energy_near_300_K_eV": -0.02}}, "agreement_between_methods": {"the_level_lies": {"in the gap's lower half": "HSE06, DD-r²SCAN and HISS", "outside the gap": "r²SCAN"}, "the_lower_barrier_on_the_curves_is": {"the hole's": "DD-r²SCAN, HISS and r²SCAN"}, "the_electron's_capture_is": {"inverted": "HSE06, DD-r²SCAN, HISS and r²SCAN"}, "the_hole's_capture_is": {"not inverted": "HSE06, DD-r²SCAN and r²SCAN", "inverted": "HISS"}, "range_of_λ_among_the_hybrids_as_percent_of_its_mean": 20}, "atoms_in_HSE06": {"orbital_that_takes_the_carrier": "By Löwdin's projections at x = 0.5 and one k-point, which can make like atoms differ, it has 34% on Si3 (mostly p) and 11% on Si1 (mostly p), and 18% on the half of the atoms that is furthest from the defect.", "bonds_and_near_distances_that_change_most_Å_from_+1_to_0": ["Si2–Si1 3.693 → 3.079", "Si2–Ga1 3.971 → 3.867", "Si1–Ga1 3.971 → 3.867", "Ge4–Si1 2.427 → 2.529", "Si2–Ge5 2.427 → 2.529", "Si4–Ge4 2.437 → 2.471", "Si5–Ge5 2.437 → 2.471", "Ge6–Si6 2.436 → 2.407", "Ge7–Si7 2.436 → 2.407"], "shortest_distances_between_a_vacancy's_neighbours_Å": ["Si–Si 3.69 → 3.08 (3.92 in the perfect crystal)", "Si–Si 3.69 → 3.68 (3.92 in the perfect crystal)", "Si–Si 3.70 → 3.68 (3.92 in the perfect crystal)", "Si–Ga 3.97 → 3.87 (3.92 in the perfect crystal)", "Si–Ga 3.97 → 3.87 (3.92 in the perfect crystal)", "Si–Ga 3.97 → 4.06 (3.92 in the perfect crystal)"], "columns": "atom | place at x = 0, in Å from the defect's middle | move to x = 1, in Å | moments at x = 0 and 1, in μB", "nearest_atoms": ["Ga1 | -0.74 -0.74 0.74 | -0.03 -0.03 0.03 | 0.00 0.01", "Si1 | 2.06 -0.55 -2.06 | 0.02 0.18 0.25 | 0.00 0.04", "Si2 | 2.06 2.06 0.55 | 0.02 -0.25 -0.18 | 0.00 0.04", "Si3 | -0.55 2.06 -2.06 | -0.09 0.03 -0.03 | 0.00 0.44", "Ge1 | -2.05 -2.05 -0.82 | -0.01 0.01 0.00 | 0.00 0.00", "Ge2 | -2.05 0.82 2.05 | -0.01 0.00 -0.01 | 0.00 0.00", "Ge3 | 0.82 -2.05 2.05 | 0.01 0.00 0.00 | 0.00 0.00", "Ge4 | 0.72 -1.99 -3.47 | 0.04 0.12 0.12 | 0.00 0.00", "Ge5 | 0.72 3.47 1.99 | 0.04 -0.12 -0.12 | 0.00 0.00", "Ge6 | -1.99 3.47 -0.72 | -0.05 0.04 -0.04 | 0.00 0.04", "Ge7 | -1.99 0.72 -3.47 | -0.05 0.04 -0.03 | 0.00 0.04", "Si4 | 2.13 -3.39 -4.88 | -0.02 0.06 0.07 | 0.00 0.00", "Si5 | 2.13 4.88 3.39 | -0.02 -0.07 -0.06 | 0.00 0.00", "Si6 | -3.39 4.88 -2.13 | -0.04 0.03 -0.01 | 0.00 0.04", "Si7 | -3.39 2.13 -4.88 | -0.04 0.01 -0.03 | 0.00 0.04"]}, "curves_in_HSE06": {"columns": "x | Q in u½Å | the cell's energy in eV above its own minimum, of Ga_Si–v_Ge(+1) | of Ga_Si–v_Ge(0). Brackets mark a point that the curve leaves out, as one charge's electrons are changing their state there or before it, and a dash one that wasn't obtained.", "points": ["-2.81 | -10.84 | 2.606 | –", "-2.14 | -8.29 | 1.416 | –", "-1.50 | -5.81 | 0.630 | –", "-0.95 | -3.68 | 0.224 | (0.353)", "0.00 | 0.00 | 0.000 | (0.134)", "0.25 | 0.97 | 0.010 | 0.085", "0.50 | 1.93 | 0.037 | 0.039", "0.75 | 2.90 | 0.074 | 0.010", "1.00 | 3.87 | 0.120 | 0.000", "1.94 | 7.49 | 0.521 | 0.287", "2.25 | 8.70 | 0.930 | 0.681", "2.57 | 9.94 | 1.767 | 1.509", "2.83 | 10.92 | 2.985 | 2.717"]}, "host_crystal": {"primitive_cell_Å": ["2.7734 -2.7734 0.0000", "-2.7734 0.0000 -2.7734", "2.7734 2.7734 0.0000"], "supercell_matrix": [[3, 6, 3], [3, 0, 3], [3, 0, -3]], "nearest_image_Å": 16.6, "means_over_directions_in_HSE06": {"optical_permittivity": 12.37, "static_permittivity": 12.4}, "masses_of_one_band_and_valley_in_HSE06": {"electron": {"density_of_states": 0.33, "harmonic_mean": 0.26}, "hole": {"density_of_states": 0.46, "harmonic_mean": 0.16}}}, "notes_on_the_results": {"notes_with_values_in_HSE06_unless_they_name_another_method": ["The search for starts, in HSE06 or r²SCAN, met a state well under its own lowest Ga_Si–v_Ge(+1), at this charge or another, in which the host had rearranged further or another defect had formed. That state wasn't taken as a start.", "The search for starts, in HSE06 or r²SCAN, met a state well under its own lowest Ga_Si–v_Ge(0), at this charge or another, in which the host had rearranged further or another defect had formed. That state wasn't taken as a start.", "In HSE06, DD-r²SCAN and HISS the carrier changes its orbital on the defect between the minima. The curves keep to one orbital, so barriers beyond that change are less sure.", "In r²SCAN the level lies outside the gap, so one of the two charges would give up its carrier to a band."]}, "run_times": ["HSE06 relaxation and search for lower electronic states in our DFT code, 3 runs (215 atoms): 31 to 41 s each on one H100.", "HSE06 in our DFT code: both charges' relaxations, the points of both curves, and the searches for lower electronic states (215 atoms): 355 s on one H100.", "HSE06 relaxation of the perfect supercell, and band edges in the primitive cell, in our DFT code (216 atoms): 20 s on one H200.", "HSE06 electron–phonon couplings with the band edges in our DFT code (215 atoms): 303 s on one H100.", "DD-r²SCAN in our DFT code: both charges' relaxations, the points of both curves, and the searches for lower electronic states (215 atoms): 578 s on one H100.", "DD-r²SCAN relaxation of the perfect supercell, and band edges in the primitive cell, in our DFT code (216 atoms): 28 s on one H200.", "HISS in our DFT code: both charges' relaxations, the points of both curves, and the searches for lower electronic states (215 atoms): 393 s on one H100.", "HISS relaxation of the perfect supercell, and band edges in the primitive cell, in our DFT code (216 atoms): 24 s on one H200.", "r²SCAN in our DFT code: both charges' relaxations, the points of both curves, and the searches for lower electronic states (215 atoms): 4,112 s on 32 vCPUs (AMD EPYC 9755).", "r²SCAN relaxation of the perfect supercell, and band edges in the primitive cell, in our DFT code (216 atoms): 45 s on 32 vCPUs (AMD EPYC)."]}